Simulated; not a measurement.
{"material": "amorphous Ti₀.₇Y₀.₃O₁.₈₅ on 4H-SiC", "family": "amorphous insulators on GaN and silicon carbide", "design": {"channel": "4H-SiC", "host": "Ti", "guest": "Y", "share": 0.3, "nitrogen": 0}, "what": "one periodic stack of amorphous Ti₀.₇Y₀.₃O₁.₈₅ and 4H-SiC(0001), with two interfaces", "formula": "Ti23Y10C120H24O73Si120", "method": "Quenched from the melt with the learned potential PET-MAD, and partly relaxed in r²SCAN with the channel's inner planes held. The barriers use this stack's line-up, HSE06 edges for the channel, and dielectric-dependent PBE0 edges for the vibrating glass. The channel is two mirrored halves, whose backs are capped with hydrogen and face each other across a gap.", "check_against_measurements": {"summary": "Barriers for holes were compared with 18 photoemission values from three groups, mostly of simple oxides on GaN. A change of insulator within one group's values was 0.63 eV off, against 1.03 eV for predicting no change, but among the metal oxides alone it was hardly better than predicting no change. Barriers for electrons failed the same check (1.6 eV off, no better than no change), and oxynitrides, the interface's own dipole and the other properties are unchecked.", "properties": {"barrier for holes": {"bar": "missed, with an error in a change of 0.63 eV, where 0.5 was allowed and predicting no change gives 1.03", "least_change_taken_as_resolved": "0.65 eV"}}, "failed": {"barrier for electrons": "an error in a change of 1.63 eV, against a bar of 0.50 and 1.60 for predicting no change"}}, "known_limit": "Against 12 measured cases on GaN and SiC, ten of this method's conduction edges were within about 0.8 eV, as often high as low. MgO's was about 3 eV too low, and that of an oxide of Al and Ti 1.5 eV too high. So a change in the barrier for electrons between insulators was no better than predicting none.", "caveats": ["By our own rule, a cell is partly crystallised if its cations' strongest Bragg peak is over half a perfect crystal's. Glassy ones have 0.15 to 0.4 of it, and some lie between.", "The hybrid's gaps of these glasses can miss those of real films by about 2 eV either way. Silica's is 9.9 eV against a measured 8.9 (Afanas'ev and Stesmans, 2000), and MgO's barriers on GaN are 2.3 eV for holes and 0.1 for electrons, against a measured 1.2 and 2.8 (Supardan and colleagues, 2019)."], "quench_ps": 13.8, "partly_crystallised": false, "strongest_bragg_peak_of_the_cations": 0.233, "barriers_ev": {"electrons": -0.41, "holes": 2.179}, "r2scan_gap_at_one_k_point_ev": 1.419, "largest_force_left_ev_angstrom": 0.081, "structure_from_learned_potential": {"lattice_angstrom": [[9.228, 5.328, 0.0], [-9.228, 5.328, 0.0], [0.0, 0.0, 43.387]], "sites_fractional": [["Si", 0.0031, 0.5012, 0.6324], ["Si", 0.1668, 0.8323, 0.6305], ["Si", 0.0026, 1.0, 0.6317], ["Si", 0.1689, 0.3336, 0.6324], ["Si", 0.3322, 0.6656, 0.6308], ["Si", 0.3342, 0.1643, 0.6324], ["Si", 0.5015, 0.4984, 0.6324], ["Si", 0.6687, 0.8338, 0.6325], ["Si", 0.4961, 0.9969, 0.6309], ["Si", 0.6703, 0.3303, 0.6335], ["Si", 0.8346, 0.6644, 0.6317], ["Si", 0.8424, 0.168, 0.6313], ["C", 0.1664, 0.6665, 0.6163], ["C", 0.3322, 0.9987, 0.6162], ["C", 0.1682, 0.1668, 0.6176], ["C", 0.3342, 0.4989, 0.6174], ["C", 0.5015, 0.8323, 0.6175], ["C", 0.5028, 0.3309, 0.6182], ["C", 0.6684, 0.667, 0.6179], ["C", 0.8359, 0.9987, 0.6173], ["C", 0.6697, 0.1636, 0.6182], ["C", 0.8344, 0.4978, 0.6177], ["C", 0.0001, 0.8331, 0.6172], ["C", 0.0042, 0.3357, 0.6172], ["Si", 0.1663, 0.6664, 0.5734], ["Si", 0.333, 0.9999, 0.5733], ["Si", 0.167, 0.1668, 0.5739], ["Si", 0.3331, 0.4994, 0.5739], ["Si", 0.5004, 0.8331, 0.5738], ["Si", 0.5006, 0.3328, 0.5744], ["Si", 0.6669, 0.6668, 0.5741], ["Si", 0.8337, 0.9995, 0.5737], ["Si", 0.6672, 0.1664, 0.5741], ["Si", 0.8332, 0.4994, 0.5741], ["Si", 0.9999, 0.8335, 0.5736], ["Si", 0.0009, 0.3341, 0.5737], ["C", 0.1667, 0.5, 0.5592], ["C", 0.3333, 0.8333, 0.5592], ["C", 0.1667, 1.0, 0.5592], ["C", 0.3333, 0.3333, 0.5592], ["C", 0.5, 0.6667, 0.5592], ["C", 0.5, 0.1667, 0.5592], ["C", 0.6667, 0.5, 0.5592], ["C", 0.8333, 0.8333, 0.5592], ["C", 0.6667, 1.0, 0.5592], ["C", 0.8333, 0.3333, 0.5592], ["C", 0.0, 0.6667, 0.5592], ["C", 0.0, 0.1667, 0.5592], ["Si", 0.1667, 0.5, 0.5156], ["Si", 0.3333, 0.8333, 0.5156], ["Si", 0.1667, 1.0, 0.5156], ["Si", 0.3333, 0.3333, 0.5156], ["Si", 0.5, 0.6667, 0.5156], ["Si", 0.5, 0.1667, 0.5156], ["Si", 0.6667, 0.5, 0.5156], ["Si", 0.8333, 0.8333, 0.5156], ["Si", 0.6667, 1.0, 0.5156], ["Si", 0.8333, 0.3333, 0.5156], ["Si", 0.0, 0.6667, 0.5156], ["Si", 0.0, 0.1667, 0.5156], ["C", 0.1667, 0.6667, 0.501], ["C", 0.3333, 0.0, 0.501], ["C", 0.1667, 0.1667, 0.501], ["C", 0.3333, 0.5, 0.501], ["C", 0.5, 0.8333, 0.501], ["C", 0.5, 0.3333, 0.501], ["C", 0.6667, 0.6667, 0.501], ["C", 0.8333, 0.0, 0.501], ["C", 0.6667, 0.1667, 0.501], ["C", 0.8333, 0.5, 0.501], ["C", 0.0, 0.8333, 0.501], ["C", 0.0, 0.3333, 0.501], ["Si", 0.1667, 0.6667, 0.4575], ["Si", 0.3333, 0.0, 0.4575], ["Si", 0.1667, 0.1667, 0.4575], ["Si", 0.3333, 0.5, 0.4575], ["Si", 0.5, 0.8333, 0.4575], ["Si", 0.5, 0.3333, 0.4575], ["Si", 0.6667, 0.6667, 0.4575], ["Si", 0.8333, 0.0, 0.4575], ["Si", 0.6667, 0.1667, 0.4575], ["Si", 0.8333, 0.5, 0.4575], ["Si", 0.0, 0.8333, 0.4575], ["Si", 0.0, 0.3333, 0.4575], ["C", 1.0, 0.5, 0.4431], ["C", 0.1667, 0.8333, 0.4431], ["C", 0.0, 0.0, 0.4431], ["C", 0.1667, 0.3333, 0.4431], ["C", 0.3333, 0.6667, 0.4431], ["C", 0.3333, 0.1667, 0.4431], ["C", 0.5, 0.5, 0.4431], ["C", 0.6667, 0.8333, 0.4431], ["C", 0.5, 1.0, 0.4431], ["C", 0.6667, 0.3333, 0.4431], ["C", 0.8333, 0.6667, 0.4431], ["C", 0.8333, 0.1667, 0.4431], ["Si", 1.0, 0.5, 0.3995], ["Si", 0.1667, 0.8333, 0.3995], ["Si", 0.0, 0.0, 0.3995], ["Si", 0.1667, 0.3333, 0.3995], ["Si", 0.3333, 0.6667, 0.3995], ["Si", 0.3333, 0.1667, 0.3995], ["Si", 0.5, 0.5, 0.3995], ["Si", 0.6667, 0.8333, 0.3995], ["Si", 0.5, 1.0, 0.3995], ["Si", 0.6667, 0.3333, 0.3995], ["Si", 0.8333, 0.6667, 0.3995], ["Si", 0.8333, 0.1667, 0.3995], ["C", 0.1667, 0.6667, 0.385], ["C", 0.3333, 0.0, 0.385], ["C", 0.1667, 0.1667, 0.385], ["C", 0.3333, 0.5, 0.385], ["C", 0.5, 0.8333, 0.385], ["C", 0.5, 0.3333, 0.385], ["C", 0.6667, 0.6667, 0.385], ["C", 0.8333, 0.0, 0.385], ["C", 0.6667, 0.1667, 0.385], ["C", 0.8333, 0.5, 0.385], ["C", 0.0, 0.8333, 0.385], ["C", 0.0, 0.3333, 0.385], ["H", 0.1667, 0.6667, 0.3603], ["H", 0.3333, 0.0, 0.3603], ["H", 0.1667, 0.1667, 0.3603], ["H", 0.3333, 0.5, 0.3603], ["H", 0.5, 0.8333, 0.3603], ["H", 0.5, 0.3333, 0.3603], ["H", 0.6667, 0.6667, 0.3603], ["H", 0.8333, 0.0, 0.3603], ["H", 0.6667, 0.1667, 0.3603], ["H", 0.8333, 0.5, 0.3603], ["H", 0.0, 0.8333, 0.3603], ["H", 0.0, 0.3333, 0.3603], ["Si", 0.9933, 0.4962, 0.9991], ["Si", 0.172, 0.8304, 0.0009], ["Si", 0.0003, 0.0041, 0.9998], ["Si", 0.1642, 0.3322, 0.9989], ["Si", 0.3314, 0.6656, 0.9998], ["Si", 0.3312, 0.1667, 0.0009], ["Si", 0.5029, 0.5072, 0.9996], ["Si", 0.6638, 0.8383, 0.9988], ["Si", 0.4993, 0.0036, 0.0008], ["Si", 0.6654, 0.3383, 0.9999], ["Si", 0.8387, 0.675, 0.9988], ["Si", 0.8295, 0.1671, 0.9986], ["C", 0.1633, 0.6613, 0.0144], ["C", 0.3332, 0.0011, 0.0153], ["C", 0.166, 0.1686, 0.0147], ["C", 0.3321, 0.4996, 0.0138], ["C", 0.4971, 0.8344, 0.0144], ["C", 0.4985, 0.3362, 0.014], ["C", 0.6695, 0.6734, 0.0136], ["C", 0.8319, 0.0021, 0.0136], ["C", 0.6669, 0.171, 0.0143], ["C", 0.8317, 0.5038, 0.0142], ["C", 0.0058, 0.8384, 0.0138], ["C", 0.9972, 0.3314, 0.0136], ["Si", 0.1658, 0.6652, 0.058], ["Si", 0.3332, 0.0001, 0.0584], ["Si", 0.1665, 0.1671, 0.058], ["Si", 0.333, 0.4997, 0.0576], ["Si", 0.4996, 0.8332, 0.0579], ["Si", 0.4999, 0.3341, 0.0578], ["Si", 0.6673, 0.6682, 0.0575], ["Si", 0.8329, 0.0004, 0.0576], ["Si", 0.6672, 0.1677, 0.0579], ["Si", 0.833, 0.5007, 0.0577], ["Si", 0.001, 0.8342, 0.0577], ["Si", 0.9993, 0.3327, 0.0575], ["C", 0.1667, 0.5, 0.0724], ["C", 0.3333, 0.8333, 0.0724], ["C", 0.1667, 1.0, 0.0724], ["C", 0.3333, 0.3333, 0.0724], ["C", 0.5, 0.6667, 0.0724], ["C", 0.5, 0.1667, 0.0724], ["C", 0.6667, 0.5, 0.0724], ["C", 0.8333, 0.8333, 0.0724], ["C", 0.6667, 1.0, 0.0724], ["C", 0.8333, 0.3333, 0.0724], ["C", 0.0, 0.6667, 0.0724], ["C", 0.0, 0.1667, 0.0724], ["Si", 0.1667, 0.5, 0.1161], ["Si", 0.3333, 0.8333, 0.1161], ["Si", 0.1667, 1.0, 0.1161], ["Si", 0.3333, 0.3333, 0.1161], ["Si", 0.5, 0.6667, 0.1161], ["Si", 0.5, 0.1667, 0.1161], ["Si", 0.6667, 0.5, 0.1161], ["Si", 0.8333, 0.8333, 0.1161], ["Si", 0.6667, 1.0, 0.1161], ["Si", 0.8333, 0.3333, 0.1161], ["Si", 0.0, 0.6667, 0.1161], ["Si", 0.0, 0.1667, 0.1161], ["C", 0.1667, 0.6667, 0.1306], ["C", 0.3333, 0.0, 0.1306], ["C", 0.1667, 0.1667, 0.1306], ["C", 0.3333, 0.5, 0.1306], ["C", 0.5, 0.8333, 0.1306], ["C", 0.5, 0.3333, 0.1306], ["C", 0.6667, 0.6667, 0.1306], ["C", 0.8333, 0.0, 0.1306], ["C", 0.6667, 0.1667, 0.1306], ["C", 0.8333, 0.5, 0.1306], ["C", 0.0, 0.8333, 0.1306], ["C", 0.0, 0.3333, 0.1306], ["Si", 0.1667, 0.6667, 0.1741], ["Si", 0.3333, 0.0, 0.1741], ["Si", 0.1667, 0.1667, 0.1741], ["Si", 0.3333, 0.5, 0.1741], ["Si", 0.5, 0.8333, 0.1741], ["Si", 0.5, 0.3333, 0.1741], ["Si", 0.6667, 0.6667, 0.1741], ["Si", 0.8333, 0.0, 0.1741], ["Si", 0.6667, 0.1667, 0.1741], ["Si", 0.8333, 0.5, 0.1741], ["Si", 0.0, 0.8333, 0.1741], ["Si", 0.0, 0.3333, 0.1741], ["C", 1.0, 0.5, 0.1885], ["C", 0.1667, 0.8333, 0.1885], ["C", 0.0, 0.0, 0.1885], ["C", 0.1667, 0.3333, 0.1885], ["C", 0.3333, 0.6667, 0.1885], ["C", 0.3333, 0.1667, 0.1885], ["C", 0.5, 0.5, 0.1885], ["C", 0.6667, 0.8333, 0.1885], ["C", 0.5, 1.0, 0.1885], ["C", 0.6667, 0.3333, 0.1885], ["C", 0.8333, 0.6667, 0.1885], ["C", 0.8333, 0.1667, 0.1885], ["Si", 1.0, 0.5, 0.2321], ["Si", 0.1667, 0.8333, 0.2321], ["Si", 0.0, 0.0, 0.2321], ["Si", 0.1667, 0.3333, 0.2321], ["Si", 0.3333, 0.6667, 0.2321], ["Si", 0.3333, 0.1667, 0.2321], ["Si", 0.5, 0.5, 0.2321], ["Si", 0.6667, 0.8333, 0.2321], ["Si", 0.5, 1.0, 0.2321], ["Si", 0.6667, 0.3333, 0.2321], ["Si", 0.8333, 0.6667, 0.2321], ["Si", 0.8333, 0.1667, 0.2321], ["C", 0.1667, 0.6667, 0.2467], ["C", 0.3333, 0.0, 0.2467], ["C", 0.1667, 0.1667, 0.2467], ["C", 0.3333, 0.5, 0.2467], ["C", 0.5, 0.8333, 0.2467], ["C", 0.5, 0.3333, 0.2467], ["C", 0.6667, 0.6667, 0.2467], ["C", 0.8333, 0.0, 0.2467], ["C", 0.6667, 0.1667, 0.2467], ["C", 0.8333, 0.5, 0.2467], ["C", 0.0, 0.8333, 0.2467], ["C", 0.0, 0.3333, 0.2467], ["H", 0.1667, 0.6667, 0.2713], ["H", 0.3333, 0.0, 0.2713], ["H", 0.1667, 0.1667, 0.2713], ["H", 0.3333, 0.5, 0.2713], ["H", 0.5, 0.8333, 0.2713], ["H", 0.5, 0.3333, 0.2713], ["H", 0.6667, 0.6667, 0.2713], ["H", 0.8333, 0.0, 0.2713], ["H", 0.6667, 0.1667, 0.2713], ["H", 0.8333, 0.5, 0.2713], ["H", 0.0, 0.8333, 0.2713], ["H", 0.0, 0.3333, 0.2713], ["O", 0.893, 0.8523, 0.8379], ["Ti", 0.6137, 0.5042, 0.7689], ["Ti", 0.1862, 0.3008, 0.8525], ["O", 0.6601, 0.3422, 0.9615], ["Y", 0.0421, 0.5367, 0.8814], ["O", 0.676, 0.8475, 0.6706], ["O", 0.6729, 0.8726, 0.8363], ["O", 0.3833, 0.4343, 0.7643], ["O", 0.2837, 0.284, 0.8176], ["Y", 0.6964, 0.5701, 0.9271], ["O", 0.5907, 0.9248, 0.7276], ["O", 0.9682, 0.4744, 0.9619], ["O", 0.4809, 0.1275, 0.7199], ["O", 0.572, 0.35, 0.7936], ["Y", 0.4717, 0.0398, 0.873], ["Ti", 0.4784, 0.21, 0.9326], ["O", 0.0828, 0.5398, 0.7956], ["Ti", 0.0257, 0.1595, 0.6961], ["O", 0.7599, 0.0023, 0.9028], ["O", 0.8178, 0.2942, 0.7938], ["O", 0.1637, 0.3212, 0.6707], ["Ti", 0.9925, 0.8099, 0.6971], ["O", 0.8696, 0.082, 0.7236], ["Ti", 0.2227, 0.2763, 0.773], ["O", 0.8213, 0.5559, 0.7624], ["O", 0.6875, 0.3238, 0.6709], ["O", 0.6546, 0.8619, 0.9611], ["O", 0.3091, 0.8279, 0.7172], ["O", 0.1495, 0.9617, 0.7211], ["Ti", 0.2423, 0.736, 0.811], ["O", 0.1233, 0.7983, 0.7864], ["Y", 0.085, 0.8781, 0.8605], ["O", 0.0065, 0.0022, 0.6708], ["O", 0.5288, 0.6742, 0.7249], ["O", 0.2685, 0.1233, 0.7745], ["O", 0.1938, 0.8219, 0.9632], ["Ti", 0.7092, 0.3267, 0.8263], ["O", 0.4886, 0.3659, 0.9154], ["O", 0.9526, 0.3276, 0.9089], ["O", 0.1707, 0.4611, 0.8445], ["O", 0.4608, 0.8751, 0.9108], ["Ti", 0.7896, 0.8656, 0.8037], ["Ti", 0.4107, 0.7575, 0.7391], ["O", 0.1946, 0.2821, 0.8945], ["Ti", 0.6304, 0.9879, 0.9351], ["O", 0.4999, 0.4977, 0.669], ["Ti", 0.8271, 0.3486, 0.9327], ["Ti", 0.2825, 0.7511, 0.9287], ["O", 0.6589, 0.1108, 0.8399], ["O", 0.2465, 0.571, 0.7242], ["O", 0.8355, 0.4906, 0.908], ["O", 0.6798, 0.6952, 0.7855], ["Y", 0.3277, 0.4596, 0.9294], ["O", 0.6865, 0.7085, 0.8907], ["Ti", 0.5744, 0.972, 0.8123], ["Ti", 0.6922, 0.8342, 0.7122], ["O", 0.3295, 0.6609, 0.9619], ["Y", 0.7907, 0.4784, 0.7104], ["O", 0.8481, 0.6669, 0.6693], ["Ti", 0.9948, 0.3475, 0.8189], ["Ti", 0.1182, 0.9455, 0.7637], ["O", 0.9675, 0.9496, 0.7782], ["Ti", 0.8521, 0.1888, 0.7613], ["Y", 0.3724, 0.4432, 0.7091], ["O", 0.2428, 0.5913, 0.907], ["O", 0.8146, 0.1612, 0.9597], ["O", 0.039, 0.273, 0.7779], ["O", 0.1612, 0.8304, 0.6686], ["O", 0.166, 0.2368, 0.7276], ["O", 0.3368, 0.0681, 0.908], ["O", 0.5375, 0.2582, 0.8474], ["O", 0.8524, 0.6927, 0.9617], ["Ti", 0.4003, 0.1738, 0.8128], ["O", 0.7358, 0.0087, 0.784], ["O", 0.159, 0.3234, 0.9609], ["O", 0.5034, 0.0138, 0.9632], ["O", 0.389, 0.7693, 0.7803], ["O", 0.3268, 0.1477, 0.6697], ["O", 0.0155, 0.6697, 0.7157], ["O", 0.1424, 0.7735, 0.9034], ["O", 0.3164, 0.6639, 0.668], ["Y", 0.1311, 0.9457, 0.9344], ["O", 0.5887, 0.4548, 0.729], ["O", 0.0055, 0.0169, 0.9621], ["O", 0.006, 0.1924, 0.8384], ["O", 0.3969, 0.8465, 0.837], ["O", 0.6295, 0.1746, 0.9148], ["O", 0.4767, 0.0656, 0.7969], ["O", 0.0159, 0.5111, 0.6701], ["O", 0.3256, 0.155, 0.9629], ["O", 0.8455, 0.8027, 0.7199], ["O", 0.1003, 0.6966, 0.841], ["Ti", 0.7834, 0.8766, 0.8737], ["O", 0.8105, 0.5324, 0.8234], ["Y", 0.6736, 0.1248, 0.6984], ["Y", 0.9843, 0.1503, 0.9235], ["Ti", 0.3397, 0.0159, 0.6976], ["O", 0.4792, 0.9967, 0.6683], ["O", 0.8679, 0.1704, 0.6688], ["O", 0.8093, 0.2904, 0.733], ["O", 0.5112, 0.5242, 0.9621], ["Ti", 0.1753, 0.648, 0.6961], ["Ti", 0.945, 0.6009, 0.7942], ["O", 0.8846, 0.3695, 0.8482], ["O", 0.9841, 0.9542, 0.8957], ["O", 0.2833, 0.0366, 0.8414]]}, "structure_after_r2scan": {"lattice_angstrom": [[9.228, 5.328, 0.0], [-9.228, 5.328, 0.0], [0.0, 0.0, 43.387]], "sites_fractional": [["Si", 0.0026, 0.501, 0.6324], ["Si", 0.1665, 0.832, 0.6305], ["Si", 0.002, 0.9996, 0.6312], ["Si", 0.1684, 0.333, 0.632], ["Si", 0.3317, 0.6651, 0.6309], ["Si", 0.3338, 0.1645, 0.6322], ["Si", 0.5011, 0.4986, 0.6325], ["Si", 0.6679, 0.8338, 0.6324], ["Si", 0.4951, 0.9967, 0.6309], ["Si", 0.67, 0.3305, 0.6334], ["Si", 0.8339, 0.6639, 0.6315], ["Si", 0.8419, 0.1678, 0.6312], ["C", 0.1664, 0.6663, 0.6164], ["C", 0.3318, 0.9987, 0.6163], ["C", 0.1678, 0.1664, 0.6175], ["C", 0.334, 0.4988, 0.6175], ["C", 0.5007, 0.8321, 0.6177], ["C", 0.5025, 0.3313, 0.6183], ["C", 0.668, 0.6671, 0.6181], ["C", 0.8353, 0.9986, 0.6173], ["C", 0.6691, 0.1634, 0.6184], ["C", 0.8341, 0.4978, 0.6177], ["C", 0.9998, 0.8327, 0.6173], ["C", 0.0036, 0.3355, 0.6173], ["Si", 0.1662, 0.6664, 0.5734], ["Si", 0.3329, 0.9998, 0.5733], ["Si", 0.167, 0.1667, 0.5738], ["Si", 0.333, 0.4994, 0.5739], ["Si", 0.5002, 0.8329, 0.5738], ["Si", 0.5006, 0.3328, 0.5744], ["Si", 0.6668, 0.6668, 0.5741], ["Si", 0.8335, 0.9994, 0.5736], ["Si", 0.6672, 0.1662, 0.5741], ["Si", 0.8332, 0.4993, 0.574], ["Si", 0.9998, 0.8334, 0.5735], ["Si", 0.0009, 0.3342, 0.5737], ["C", 0.1667, 0.5, 0.5592], ["C", 0.3333, 0.8333, 0.5592], ["C", 0.1667, 1.0, 0.5592], ["C", 0.3333, 0.3333, 0.5592], ["C", 0.5, 0.6667, 0.5592], ["C", 0.5, 0.1667, 0.5592], ["C", 0.6667, 0.5, 0.5592], ["C", 0.8333, 0.8333, 0.5592], ["C", 0.6667, 1.0, 0.5592], ["C", 0.8333, 0.3333, 0.5592], ["C", 0.0, 0.6667, 0.5592], ["C", 0.0, 0.1667, 0.5592], ["Si", 0.1667, 0.5, 0.5156], ["Si", 0.3333, 0.8333, 0.5156], ["Si", 0.1667, 1.0, 0.5156], ["Si", 0.3333, 0.3333, 0.5156], ["Si", 0.5, 0.6667, 0.5156], ["Si", 0.5, 0.1667, 0.5156], ["Si", 0.6667, 0.5, 0.5156], ["Si", 0.8333, 0.8333, 0.5156], ["Si", 0.6667, 1.0, 0.5156], ["Si", 0.8333, 0.3333, 0.5156], ["Si", 0.0, 0.6667, 0.5156], ["Si", 0.0, 0.1667, 0.5156], ["C", 0.1667, 0.6667, 0.501], ["C", 0.3333, 0.0, 0.501], ["C", 0.1667, 0.1667, 0.501], ["C", 0.3333, 0.5, 0.501], ["C", 0.5, 0.8333, 0.501], ["C", 0.5, 0.3333, 0.501], ["C", 0.6667, 0.6667, 0.501], ["C", 0.8333, 0.0, 0.501], ["C", 0.6667, 0.1667, 0.501], ["C", 0.8333, 0.5, 0.501], ["C", 0.0, 0.8333, 0.501], ["C", 0.0, 0.3333, 0.501], ["Si", 0.1667, 0.6667, 0.4575], ["Si", 0.3333, 0.0, 0.4575], ["Si", 0.1667, 0.1667, 0.4575], ["Si", 0.3333, 0.5, 0.4575], ["Si", 0.5, 0.8333, 0.4575], ["Si", 0.5, 0.3333, 0.4575], ["Si", 0.6667, 0.6667, 0.4575], ["Si", 0.8333, 0.0, 0.4575], ["Si", 0.6667, 0.1667, 0.4575], ["Si", 0.8333, 0.5, 0.4575], ["Si", 0.0, 0.8333, 0.4575], ["Si", 0.0, 0.3333, 0.4575], ["C", 1.0, 0.5, 0.4431], ["C", 0.1667, 0.8333, 0.4431], ["C", 0.0, 0.0, 0.4431], ["C", 0.1667, 0.3333, 0.4431], ["C", 0.3333, 0.6667, 0.4431], ["C", 0.3333, 0.1667, 0.4431], ["C", 0.5, 0.5, 0.4431], ["C", 0.6667, 0.8333, 0.4431], ["C", 0.5, 1.0, 0.4431], ["C", 0.6667, 0.3333, 0.4431], ["C", 0.8333, 0.6667, 0.4431], ["C", 0.8333, 0.1667, 0.4431], ["Si", 1.0, 0.5, 0.3995], ["Si", 0.1667, 0.8333, 0.3995], ["Si", 0.0, 0.0, 0.3995], ["Si", 0.1667, 0.3333, 0.3995], ["Si", 0.3333, 0.6667, 0.3995], ["Si", 0.3333, 0.1667, 0.3995], ["Si", 0.5, 0.5, 0.3995], ["Si", 0.6667, 0.8333, 0.3995], ["Si", 0.5, 1.0, 0.3995], ["Si", 0.6667, 0.3333, 0.3995], ["Si", 0.8333, 0.6667, 0.3995], ["Si", 0.8333, 0.1667, 0.3995], ["C", 0.1667, 0.6667, 0.385], ["C", 0.3333, 0.0, 0.385], ["C", 0.1667, 0.1667, 0.385], ["C", 0.3333, 0.5, 0.385], ["C", 0.5, 0.8333, 0.385], ["C", 0.5, 0.3333, 0.385], ["C", 0.6667, 0.6667, 0.385], ["C", 0.8333, 0.0, 0.385], ["C", 0.6667, 0.1667, 0.385], ["C", 0.8333, 0.5, 0.385], ["C", 0.0, 0.8333, 0.385], ["C", 0.0, 0.3333, 0.385], ["H", 0.1667, 0.6667, 0.3603], ["H", 0.3333, 0.0, 0.3603], ["H", 0.1667, 0.1667, 0.3603], ["H", 0.3333, 0.5, 0.3603], ["H", 0.5, 0.8333, 0.3603], ["H", 0.5, 0.3333, 0.3603], ["H", 0.6667, 0.6667, 0.3603], ["H", 0.8333, 0.0, 0.3603], ["H", 0.6667, 0.1667, 0.3603], ["H", 0.8333, 0.5, 0.3603], ["H", 0.0, 0.8333, 0.3603], ["H", 0.0, 0.3333, 0.3603], ["Si", 0.9922, 0.4949, 0.9993], ["Si", 0.1709, 0.8291, 0.0009], ["Si", 0.9992, 0.003, 0.9998], ["Si", 0.1633, 0.3309, 0.999], ["Si", 0.3305, 0.6645, 0.9999], ["Si", 0.33, 0.1652, 0.0011], ["Si", 0.5015, 0.5055, 0.9997], ["Si", 0.6628, 0.8371, 0.999], ["Si", 0.4983, 0.0026, 0.0012], ["Si", 0.6642, 0.3368, 0.0001], ["Si", 0.8374, 0.6732, 0.999], ["Si", 0.8287, 0.1658, 0.9989], ["C", 0.1624, 0.6603, 0.0144], ["C", 0.3322, 0.9998, 0.0153], ["C", 0.1651, 0.1674, 0.0146], ["C", 0.3313, 0.4987, 0.0138], ["C", 0.4962, 0.8333, 0.0144], ["C", 0.4975, 0.335, 0.014], ["C", 0.6683, 0.672, 0.0136], ["C", 0.8311, 0.0009, 0.0137], ["C", 0.6662, 0.1699, 0.0144], ["C", 0.8309, 0.5026, 0.0142], ["C", 0.0047, 0.8372, 0.0137], ["C", 0.9968, 0.3307, 0.0136], ["Si", 0.1655, 0.6649, 0.058], ["Si", 0.333, 0.9998, 0.0584], ["Si", 0.1663, 0.1669, 0.058], ["Si", 0.3327, 0.4994, 0.0576], ["Si", 0.4992, 0.8329, 0.0579], ["Si", 0.4996, 0.3338, 0.0578], ["Si", 0.6671, 0.6679, 0.0575], ["Si", 0.8328, 0.0002, 0.0576], ["Si", 0.6671, 0.1675, 0.0579], ["Si", 0.8328, 0.5005, 0.0577], ["Si", 0.001, 0.8341, 0.0576], ["Si", 0.9992, 0.3325, 0.0575], ["C", 0.1667, 0.5, 0.0724], ["C", 0.3333, 0.8333, 0.0724], ["C", 0.1667, 1.0, 0.0724], ["C", 0.3333, 0.3333, 0.0724], ["C", 0.5, 0.6667, 0.0724], ["C", 0.5, 0.1667, 0.0724], ["C", 0.6667, 0.5, 0.0724], ["C", 0.8333, 0.8333, 0.0724], ["C", 0.6667, 1.0, 0.0724], ["C", 0.8333, 0.3333, 0.0724], ["C", 0.0, 0.6667, 0.0724], ["C", 0.0, 0.1667, 0.0724], ["Si", 0.1667, 0.5, 0.1161], ["Si", 0.3333, 0.8333, 0.1161], ["Si", 0.1667, 1.0, 0.1161], ["Si", 0.3333, 0.3333, 0.1161], ["Si", 0.5, 0.6667, 0.1161], ["Si", 0.5, 0.1667, 0.1161], ["Si", 0.6667, 0.5, 0.1161], ["Si", 0.8333, 0.8333, 0.1161], ["Si", 0.6667, 1.0, 0.1161], ["Si", 0.8333, 0.3333, 0.1161], ["Si", 0.0, 0.6667, 0.1161], ["Si", 0.0, 0.1667, 0.1161], ["C", 0.1667, 0.6667, 0.1306], ["C", 0.3333, 0.0, 0.1306], ["C", 0.1667, 0.1667, 0.1306], ["C", 0.3333, 0.5, 0.1306], ["C", 0.5, 0.8333, 0.1306], ["C", 0.5, 0.3333, 0.1306], ["C", 0.6667, 0.6667, 0.1306], ["C", 0.8333, 0.0, 0.1306], ["C", 0.6667, 0.1667, 0.1306], ["C", 0.8333, 0.5, 0.1306], ["C", 0.0, 0.8333, 0.1306], ["C", 0.0, 0.3333, 0.1306], ["Si", 0.1667, 0.6667, 0.1741], ["Si", 0.3333, 0.0, 0.1741], ["Si", 0.1667, 0.1667, 0.1741], ["Si", 0.3333, 0.5, 0.1741], ["Si", 0.5, 0.8333, 0.1741], ["Si", 0.5, 0.3333, 0.1741], ["Si", 0.6667, 0.6667, 0.1741], ["Si", 0.8333, 0.0, 0.1741], ["Si", 0.6667, 0.1667, 0.1741], ["Si", 0.8333, 0.5, 0.1741], ["Si", 0.0, 0.8333, 0.1741], ["Si", 0.0, 0.3333, 0.1741], ["C", 1.0, 0.5, 0.1885], ["C", 0.1667, 0.8333, 0.1885], ["C", 0.0, 0.0, 0.1885], ["C", 0.1667, 0.3333, 0.1885], ["C", 0.3333, 0.6667, 0.1885], ["C", 0.3333, 0.1667, 0.1885], ["C", 0.5, 0.5, 0.1885], ["C", 0.6667, 0.8333, 0.1885], ["C", 0.5, 1.0, 0.1885], ["C", 0.6667, 0.3333, 0.1885], ["C", 0.8333, 0.6667, 0.1885], ["C", 0.8333, 0.1667, 0.1885], ["Si", 1.0, 0.5, 0.2321], ["Si", 0.1667, 0.8333, 0.2321], ["Si", 0.0, 0.0, 0.2321], ["Si", 0.1667, 0.3333, 0.2321], ["Si", 0.3333, 0.6667, 0.2321], ["Si", 0.3333, 0.1667, 0.2321], ["Si", 0.5, 0.5, 0.2321], ["Si", 0.6667, 0.8333, 0.2321], ["Si", 0.5, 1.0, 0.2321], ["Si", 0.6667, 0.3333, 0.2321], ["Si", 0.8333, 0.6667, 0.2321], ["Si", 0.8333, 0.1667, 0.2321], ["C", 0.1667, 0.6667, 0.2467], ["C", 0.3333, 0.0, 0.2467], ["C", 0.1667, 0.1667, 0.2467], ["C", 0.3333, 0.5, 0.2467], ["C", 0.5, 0.8333, 0.2467], ["C", 0.5, 0.3333, 0.2467], ["C", 0.6667, 0.6667, 0.2467], ["C", 0.8333, 0.0, 0.2467], ["C", 0.6667, 0.1667, 0.2467], ["C", 0.8333, 0.5, 0.2467], ["C", 0.0, 0.8333, 0.2467], ["C", 0.0, 0.3333, 0.2467], ["H", 0.1667, 0.6667, 0.2713], ["H", 0.3333, 0.0, 0.2713], ["H", 0.1667, 0.1667, 0.2713], ["H", 0.3333, 0.5, 0.2713], ["H", 0.5, 0.8333, 0.2713], ["H", 0.5, 0.3333, 0.2713], ["H", 0.6667, 0.6667, 0.2713], ["H", 0.8333, 0.0, 0.2713], ["H", 0.6667, 0.1667, 0.2713], ["H", 0.8333, 0.5, 0.2713], ["H", 0.0, 0.8333, 0.2713], ["H", 0.0, 0.3333, 0.2713], ["O", 0.8883, 0.8461, 0.8385], ["Ti", 0.612, 0.5004, 0.7687], ["Ti", 0.1837, 0.2985, 0.8521], ["O", 0.6586, 0.3398, 0.9616], ["Y", 0.0362, 0.5316, 0.881], ["O", 0.6752, 0.85, 0.6708], ["O", 0.6678, 0.8646, 0.8368], ["O", 0.3801, 0.4308, 0.7639], ["O", 0.281, 0.2809, 0.8177], ["Y", 0.6938, 0.5655, 0.9278], ["O", 0.5886, 0.9268, 0.7282], ["O", 0.9671, 0.4725, 0.9621], ["O", 0.4795, 0.1291, 0.7199], ["O", 0.5678, 0.3443, 0.7931], ["Y", 0.4691, 0.0358, 0.8733], ["Ti", 0.4755, 0.2049, 0.9328], ["O", 0.0717, 0.5321, 0.7957], ["Ti", 0.0213, 0.1583, 0.695], ["O", 0.7561, 0.9977, 0.9029], ["O", 0.809, 0.2808, 0.7939], ["O", 0.1625, 0.3196, 0.6706], ["Ti", 0.99, 0.8091, 0.6968], ["O", 0.8641, 0.0735, 0.7235], ["Ti", 0.2189, 0.2727, 0.7718], ["O", 0.8177, 0.5509, 0.7626], ["O", 0.6868, 0.3234, 0.671], ["O", 0.6526, 0.8604, 0.9613], ["O", 0.3081, 0.8301, 0.7173], ["O", 0.1479, 0.9627, 0.7208], ["Ti", 0.2401, 0.7301, 0.8114], ["O", 0.1242, 0.7954, 0.7863], ["Y", 0.0823, 0.8757, 0.8607], ["O", 0.0048, 0.0017, 0.6707], ["O", 0.5256, 0.6763, 0.7249], ["O", 0.2628, 0.119, 0.7745], ["O", 0.192, 0.8193, 0.9632], ["Ti", 0.7044, 0.3214, 0.8252], ["O", 0.4862, 0.3605, 0.9155], ["O", 0.9495, 0.3242, 0.9089], ["O", 0.1658, 0.4569, 0.8434], ["O", 0.4556, 0.8707, 0.9115], ["Ti", 0.7847, 0.8585, 0.8043], ["Ti", 0.4087, 0.7591, 0.739], ["O", 0.1918, 0.28, 0.894], ["Ti", 0.6271, 0.9855, 0.9357], ["O", 0.4995, 0.499, 0.6692], ["Ti", 0.8262, 0.3467, 0.9333], ["Ti", 0.277, 0.7446, 0.9287], ["O", 0.6552, 0.1021, 0.8406], ["O", 0.2431, 0.5724, 0.7244], ["O", 0.8336, 0.4876, 0.9083], ["O", 0.6749, 0.6876, 0.7863], ["Y", 0.3253, 0.4561, 0.9296], ["O", 0.6815, 0.7046, 0.8918], ["Ti", 0.5712, 0.9664, 0.8127], ["Ti", 0.6917, 0.8366, 0.7122], ["O", 0.3275, 0.658, 0.9618], ["Y", 0.7897, 0.4785, 0.7097], ["O", 0.8469, 0.666, 0.6694], ["Ti", 0.9869, 0.3385, 0.8189], ["Ti", 0.1157, 0.9404, 0.7633], ["O", 0.9626, 0.9387, 0.7783], ["Ti", 0.8476, 0.1801, 0.7607], ["Y", 0.3695, 0.4461, 0.7085], ["O", 0.2362, 0.5848, 0.907], ["O", 0.8129, 0.1593, 0.9598], ["O", 0.0325, 0.2645, 0.7782], ["O", 0.1605, 0.8294, 0.6688], ["O", 0.1607, 0.2364, 0.7276], ["O", 0.3328, 0.0629, 0.9082], ["O", 0.5345, 0.2523, 0.8472], ["O", 0.8505, 0.6894, 0.9619], ["Ti", 0.3965, 0.171, 0.8131], ["O", 0.732, 0.0002, 0.7846], ["O", 0.1578, 0.3217, 0.9609], ["O", 0.5026, 0.0137, 0.9635], ["O", 0.3838, 0.766, 0.7806], ["O", 0.3251, 0.1485, 0.6697], ["O", 0.0138, 0.6712, 0.7162], ["O", 0.1364, 0.7681, 0.9031], ["O", 0.3157, 0.6622, 0.6683], ["Y", 0.1263, 0.94, 0.9347], ["O", 0.5878, 0.4568, 0.7286], ["O", 0.003, 0.0141, 0.962], ["O", 0.0015, 0.1873, 0.839], ["O", 0.3917, 0.8408, 0.8375], ["O", 0.6269, 0.1704, 0.915], ["O", 0.4761, 0.063, 0.7978], ["O", 0.0147, 0.5116, 0.6704], ["O", 0.324, 0.152, 0.9631], ["O", 0.8422, 0.8005, 0.7199], ["O", 0.0938, 0.6928, 0.8405], ["Ti", 0.7785, 0.8714, 0.8744], ["O", 0.8046, 0.5262, 0.8232], ["Y", 0.6706, 0.1239, 0.698], ["Y", 0.9811, 0.1473, 0.9236], ["Ti", 0.3384, 0.0179, 0.6971], ["O", 0.4773, 0.9963, 0.6685], ["O", 0.8671, 0.1698, 0.669], ["O", 0.8093, 0.2872, 0.733], ["O", 0.5088, 0.5214, 0.9621], ["Ti", 0.1743, 0.65, 0.6957], ["Ti", 0.9428, 0.6009, 0.7944], ["O", 0.8783, 0.3634, 0.8479], ["O", 0.9797, 0.9499, 0.8959], ["O", 0.2808, 0.0331, 0.8415]]}, "definitions": "The barrier for holes is the channel's valence edge less the insulator's, and that for electrons is the insulator's conduction edge less the channel's. By our own rule, the glass's valence edge passes over one filled level for every 20 anions, which in oxides usually puts it 0.2 to 0.7 eV under the highest, and with nitrogen can put it further. Its conduction edge passes over up to as many empty levels that are spread over fewer than ten atoms.", "run_times": ["r²SCAN and HSE06 on the channel's crystal (8 atoms): 8 s on 16 vCPUs (Intel Xeon).", "melt, quench and vibrations of the glass with PET-MAD, 6 runs (97 atoms): 1,514 to 4,468 s each on 4 vCPUs (AMD EPYC).", "r²SCAN relaxation of the glass in the DFT code, 6 runs (97 atoms): 209 to 408 s each on 16 vCPUs (AMD EPYC).", "levels of the glass in the DFT code, once with HSE06 and twice with dielectric-dependent PBE0, 6 runs (97 atoms): 216 to 552 s each on 16 vCPUs (AMD EPYC, Intel Xeon).", "melt and quench of the insulator on the channel with PET-MAD, 10 runs (274 atoms): 628 to 1,758 s each on 16 vCPUs (AMD EPYC, Intel Xeon).", "r²SCAN relaxation of the stack in the DFT code, 10 runs (370 atoms): 175 to 387 s each on 16 vCPUs (AMD EPYC, Intel Xeon)."]}